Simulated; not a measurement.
{"formula": "LaAgAl4", "space_group": "C2/m", "property": "orbital make-up of the electronic states", "method": {"name": "r²SCAN, with Löwdin's projections of the states", "program": "our DFT code", "known_error": "In our tests on 61 crystals, our DFT code and VASP agreed within 0.05 eV on a centre and 1 point on a share nine times in ten, but another choice of orbitals often changes a share by 10 to 60% of itself, and typically moves a centre by 0.1 eV, or by 0.3 for an early metal's d and 0.7 for a metal's p."}, "notes": ["Our DFT code projects the states on free atoms' orbitals, made orthogonal by Löwdin's method, and our own script averages over energy, so counts and shares are approximate.", "A shell's centre is the mean energy of the middle 80% of its filled states, over all its element's atoms, and its marks are the means around their 10% and 90% points. Its count includes its share of the bonds, so a formally empty shell has one too.", "Energies are from the Fermi level, and states are counted down to −12 eV, or −17 for La 5d and Al 3p. A shell may have gaps between its marks, so its centre is a mean and needn't be a level. Weight in a distant band can pull a mark far out, and the centre too.", "Densities of states are of both spins, and are converged to about 5%, except beside narrow peaks and in dips. Those at the Fermi level are averaged over about 0.1 eV, so beside a steep edge they take in its tail.", "The rest of the states lies in shells that aren't named, such as most elements' outer s, or in no orbital, as between the atoms. Most metals' empty p shells aren't projected on, so their neighbours' counts and shares take in part of that weight.", "The d shell of La is wide enough to take in part of the neighbours' states, so its weight in the filled states and at the Fermi level can be too high.", "The f shell of La is empty in the free atom, so its count is mixed in from other states, and its weight in the filled states and at the Fermi level depends much on the projection."], "structure": {"cell": {"a": 10.369, "b": 7.027, "c": 7.186, "beta": 110.33}, "sites": [["La", "4i", 0.1608, 0, 0.7832], ["Ag", "4i", 0.3963, 0, 0.2127], ["Al", "4g", 0, 0.2891, 0], ["Al", "4i", 0.1647, 0, 0.2625], ["Al", "8j", 0.1145, 0.3082, 0.4408]], "relaxed_in": "r²SCAN", "starting_structure": "a calculated one from the Alexandria database"}, "values": {"filled_shells": {"La 5d": {"electrons_per_atom": 2.3, "centre_eV": -2.27, "lower_mark_eV": -6.2, "upper_mark_eV": -0.5}, "La 4f": {"electrons_per_atom": 0.2, "centre_eV": -1.52, "lower_mark_eV": -4.8, "upper_mark_eV": -0.2}, "Ag 4d": {"electrons_per_atom": 9.7, "centre_eV": -6.18, "lower_mark_eV": -7.0, "upper_mark_eV": -5.0}, "Al 3p": {"electrons_per_atom": 2.2, "centre_eV": -3.42, "lower_mark_eV": -7.5, "upper_mark_eV": -0.8}}, "states_at_the_fermi_level_per_eV_per_atom": 0.32, "mean_states_per_eV_per_atom_in_ranges_from_the_fermi_level": {"−1.5 to 0 eV": 0.4, "−0.3 to 0 eV": 0.28, "0 to 0.3 eV": 0.4, "0 to 1.5 eV": 0.51}, "shares_at_the_fermi_level_percent": {"Al 3p": 46, "La 5d": 24, "La 4f": 6, "Ag 4d": 3, "the rest": 22}, "states_at_the_fermi_level_per_eV_per_atom_of_its_element": {"La 5d": 0.47, "La 4f": 0.11, "Ag 4d": 0.05, "Al 3p": 0.22}}, "ground_state": {"method": "r²SCAN", "program": "our DFT code", "energy_above_hull_meV_per_atom": 87, "magnetic_order": "none"}, "notes_on_the_results": {"notes": ["Within 1.5 eV of the Fermi level the density of states, per eV and atom and averaged over about 0.1 eV, is highest (0.67) at +1.30 eV. Within 1.5 eV of the Fermi level it is lowest (0.27) at −0.15 eV."]}, "run_times": {"this_property": ["Our DFT code, r²SCAN single point with density of states (12 atoms, 6×6×6 k-mesh, 1,440-point k-mesh for the density of states): 41 s on 16 vCPUs (Intel Xeon)."]}}